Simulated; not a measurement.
{"material": "amorphous SiO₂/largely crystalline HfO₂ with an oxide layer of 50% Li and 50% Sc", "family": "dipole layers between amorphous silica and largely crystalline hafnia", "design": {"dopant": "Sc", "codopant": "Li", "share": 50}, "added_cations_1e14_per_cm2": {"Li": 3.63, "Sc": 3.63}, "method": "Learned potentials made this structure. NEP89 quenched the two films, and PET-MAD relaxed them, and then, with every mass set to 25 u, melted the middle of the stack at 5000 K, held it at 3200 K for 4.5 ps, cooled it to 1400 K in 9 ps and then to 100 K, and relaxed it. r²SCAN at 500 eV (PAW, Γ point, dipole correction) then relaxed it for up to 12 steps, towards 0.12 eV/Å. Atoms tagged 0 stayed where the potentials put them, and those tagged 2 moved as one body. The undoped stacks' and crystalline oxides' values were calculated beforehand in the DFT code, with the same PAW files. A threshold shift is the vacuum step of a blank, which is the same stack with a layer of HfO₂, less this stack's.", "check_against_measurements": "This method missed its check: for six elements, differences between mean shifts were 0.32 V off, where 0.25 was allowed and predicting no change gives 0.44. That supports a large change's direction, and not its size. The other quantities are unchecked. No measured shift was compared for Li. Measured with Sc alone, in other stacks: −0.05 V for a whole film of its oxide, with fixed charge taken out (Adachi et al., ECS Transactions 11(4), 157, 2007).", "limits": "There is no silicon channel, gate metal or fixed charge, and the layer was put at the interface by hand. The potentials have no explicit long-range electrostatics. PET-MAD's energies favour large dipoles more than r²SCAN's do, so it probably exaggerates differences between layers. The slab's free faces can set its gap. The melt's height is fixed by an assumed volume for each oxide, which the added thickness mostly repeats.", "note": "This is one small glass. Its step scatters from glass to glass by 0.6 to 1.2 V, depending on the layer, so only the mean of many is a prediction. A state's shares are as the DFT code divides it among the atoms, and another division would give other shares.", "zero_of_the_shifts": "The blank only adds HfO₂ to HfO₂, which should shift nothing, yet its vacuum step lies 0.26 ± 0.05 V from that of the stack with no layer, for an unknown cause. So the zero of these shifts is unsure by about that much, and those from the blank were mostly more negative than the measured ones.", "threshold_shift_of_all_cells_V": {"mean": -0.654, "standard_error": 0.082, "cells": 128, "mean_from_the_stack_with_no_layer": -0.389}, "r2SCAN": {"vacuum_step_hafnia_less_silica_eV": -1.784, "slab_gap_eV": 3.844, "highest_filled_state_shares": {"Si": 0.02, "O": 0.94, "Hf": 0.01, "Sc": 0.03, "Li": 0.0}, "lowest_empty_state_shares": {"Si": 0.0, "O": 0.42, "Hf": 0.55, "Sc": 0.01, "Li": 0.01}, "threshold_shift_V": 0.183, "largest_force_left_eV_per_angstrom": 0.104, "dopants": {"Li": {"effective_coordination_number": 3.19, "oxygen_bond_angstrom": 2.017, "share_of_its_oxygens_on_Si": 0.46, "share_of_its_oxygens_on_Hf": 0.62}, "Sc": {"effective_coordination_number": 4.76, "oxygen_bond_angstrom": 2.078, "share_of_its_oxygens_on_Si": 0.4, "share_of_its_oxygens_on_Hf": 0.8}}, "Si_O_Si_bridges": 42, "oxygens_on_one_Si": 12, "O_O_bonds": 0}, "structure_from_the_learned_potentials": {"cell_angstrom": [10.5, 10.5, 28.0], "elements": "Si Si Si Si O Si O O O O O O O O Si O Si O O O O Si Si O Si O Si Si O Si O Si O O Si O O Si Si O Si O O O Si O Si O O O O O O O O Si O O O Si O O O O O O Si O O O Si O O O O Hf Hf Hf O O Hf O Hf O Hf O O Hf O O Hf Hf O O Hf Hf O O Hf Hf O O O O Hf O O Hf O Hf O O Hf O O O O O O O Hf O O O O Hf Hf O O O O O Hf Hf O O O O O O O O Hf Hf Sc Sc O Sc O O Sc Li O Li O O Li Li O O", "tags": "1011010101001010100110011001000000101001000111001101111100101101010111101222222221111221111221211111112211122121212122121112112122111222121222221111111111111111", "positions_angstrom": [[5.607, 10.353, 13.38], [0.029, 0.477, 6.445], [7.183, 0.018, 10.74], [1.249, 0.973, 10.036], [0.359, 4.674, 5.806], [9.113, 2.429, 11.217], [9.82, 3.483, 7.828], [5.486, 8.944, 14.169], [0.684, 6.24, 8.016], [7.791, 7.419, 12.026], [0.181, 1.954, 5.794], [3.672, 9.9, 8.097], [10.044, 7.329, 10.49], [10.15, 7.222, 5.817], [4.411, 3.964, 9.731], [7.643, 7.976, 5.895], [10.302, 6.112, 9.429], [6.54, 6.491, 7.693], [8.519, 3.264, 5.525], [5.948, 0.002, 9.647], [2.552, 8.76, 12.808], [5.299, 6.483, 8.705], [2.772, 0.63, 7.496], [7.984, 3.362, 15.252], [9.396, 7.357, 12.03], [7.267, 3.893, 7.747], [9.726, 9.904, 8.966], [2.911, 7.148, 12.743], [4.418, 3.445, 8.196], [9.18, 8.419, 6.322], [9.658, 9.838, 5.646], [4.358, 3.107, 6.626], [4.987, 6.878, 5.614], [2.139, 1.494, 8.724], [1.932, 4.999, 11.076], [1.559, 10.446, 6.654], [4.145, 0.341, 12.816], [0.732, 6.16, 6.386], [6.57, 6.749, 6.105], [5.27, 8.003, 9.257], [3.713, 6.039, 6.277], [9.44, 8.628, 7.94], [3.912, 6.239, 7.881], [4.838, 2.928, 10.855], [4.672, 9.488, 9.346], [4.473, 6.788, 12.728], [8.556, 4.02, 8.702], [9.779, 0.637, 7.89], [5.934, 1.149, 14.323], [2.212, 6.563, 11.408], [2.232, 6.563, 5.884], [10.471, 1.874, 10.523], [5.401, 5.303, 9.801], [0.774, 0.194, 13.909], [8.316, 3.355, 10.124], [9.963, 9.754, 13.953], [7.074, 5.351, 5.454], [8.817, 5.601, 9.025], [9.267, 3.217, 12.587], [9.993, 3.36, 6.217], [0.473, 4.938, 10.362], [2.153, 0.799, 11.387], [3.708, 4.437, 5.929], [0.656, 9.986, 9.711], [3.584, 1.677, 6.537], [2.237, 4.136, 12.421], [7.146, 3.866, 6.123], [2.886, 4.432, 9.928], [3.709, 9.416, 10.625], [8.486, 9.899, 10.008], [3.048, 10.031, 11.939], [5.812, 2.971, 5.892], [0.246, 7.986, 17.766], [0.948, 6.682, 22.493], [7.952, 6.682, 22.486], [4.451, 0.063, 21.015], [6.2, 2.728, 22.116], [7.951, 0.065, 21.017], [6.201, 4.198, 20.723], [9.703, 6.727, 20.53], [9.7, 2.727, 22.122], [9.986, 5.858, 16.196], [4.314, 1.746, 15.735], [6.208, 1.775, 16.991], [2.501, 4.317, 14.444], [6.202, 6.726, 20.53], [9.701, 4.198, 20.732], [6.32, 4.675, 15.383], [0.597, 3.627, 14.75], [9.926, 6.109, 12.971], [9.326, 4.561, 14.092], [7.951, 5.313, 21.013], [7.947, 3.875, 22.543], [2.814, 2.265, 14.421], [0.951, 5.315, 21.018], [4.59, 8.287, 16.013], [7.423, 5.478, 13.904], [4.728, 10.303, 16.318], [9.163, 9.291, 17.213], [2.676, 4.516, 18.164], [2.42, 0.907, 16.475], [6.315, 4.823, 17.313], [2.697, 1.479, 20.533], [2.7, 9.451, 20.732], [9.714, 6.269, 18.135], [1.001, 5.468, 18.869], [2.386, 5.08, 16.364], [0.949, 0.065, 21.019], [6.202, 1.475, 20.533], [6.168, 10.442, 17.853], [2.697, 6.729, 20.535], [7.799, 1.418, 11.336], [4.451, 5.314, 21.014], [9.745, 1.055, 16.637], [4.452, 6.68, 22.488], [5.615, 6.64, 15.421], [9.7, 9.45, 20.727], [4.452, 3.873, 22.541], [4.362, 5.473, 18.874], [6.202, 9.447, 20.726], [6.337, 6.474, 18.393], [6.524, 9.928, 12.102], [5.524, 8.282, 17.808], [0.95, 1.433, 22.493], [7.464, 9.905, 16.358], [10.064, 1.664, 18.492], [2.7, 2.727, 22.119], [8.204, 0.132, 18.757], [7.949, 9.124, 22.543], [0.948, 9.125, 22.544], [0.853, 0.23, 18.852], [4.371, 0.21, 18.919], [2.699, 1.21, 18.392], [2.699, 7.978, 22.12], [4.451, 9.122, 22.542], [0.951, 3.875, 22.546], [8.129, 7.67, 17.852], [7.951, 1.432, 22.492], [4.609, 3.776, 15.003], [4.45, 1.431, 22.488], [2.701, 4.2, 20.73], [9.7, 1.478, 20.536], [6.201, 7.976, 22.116], [9.7, 7.976, 22.116], [7.758, 1.305, 15.391], [1.041, 7.227, 15.766], [2.748, 7.922, 16.562], [6.322, 7.151, 13.307], [8.046, 5.403, 18.966], [9.972, 8.738, 12.7], [1.025, 1.599, 15.159], [2.096, 7.776, 18.602], [1.19, 2.802, 18.359], [3.45, 2.392, 12.092], [2.214, 6.472, 14.092], [10.087, 8.834, 15.369], [6.59, 3.014, 11.107], [5.757, 3.237, 18.224], [8.692, 0.24, 14.044], [3.802, 2.793, 17.689]]}, "structure_after_r2SCAN": {"cell_angstrom": [10.5, 10.5, 28.0], "elements": "Si Si Si Si O Si O O O O O O O O Si O Si O O O O Si Si O Si O Si Si O Si O Si O O Si O O Si Si O Si O O O Si O Si O O O O O O O O Si O O O Si O O O O O O Si O O O Si O O O O Hf Hf Hf O O Hf O Hf O Hf O O Hf O O Hf Hf O O Hf Hf O O Hf Hf O O O O Hf O O Hf O Hf O O Hf O O O O O O O Hf O O O O Hf Hf O O O O O Hf Hf O O O O O O O O Hf Hf Sc Sc O Sc O O Sc Li O Li O O Li Li O O", "tags": "1011010101001010100110011001000000101001000111001101111100101101010111101222222221111221111221211111112211122121212122121112112122111222121222221111111111111111", "positions_angstrom": [[5.674, 10.364, 13.297], [0.029, 0.477, 6.445], [7.188, 0.058, 10.664], [1.256, 0.971, 10.029], [0.359, 4.674, 5.806], [9.131, 2.438, 11.203], [9.82, 3.483, 7.828], [5.625, 8.955, 14.09], [0.684, 6.24, 8.016], [7.878, 7.492, 11.962], [0.181, 1.954, 5.794], [3.672, 9.9, 8.097], [10.093, 7.367, 10.411], [10.15, 7.222, 5.817], [4.414, 3.963, 9.72], [7.643, 7.976, 5.895], [10.304, 6.113, 9.402], [6.54, 6.491, 7.693], [8.519, 3.264, 5.525], [5.976, 0.035, 9.55], [2.596, 8.754, 12.754], [5.299, 6.483, 8.705], [2.772, 0.63, 7.496], [8.121, 3.419, 15.161], [9.48, 7.41, 11.95], [7.267, 3.893, 7.747], [9.726, 9.904, 8.966], [2.993, 7.163, 12.633], [4.418, 3.445, 8.196], [9.18, 8.419, 6.322], [9.658, 9.838, 5.646], [4.358, 3.107, 6.626], [4.987, 6.878, 5.614], [2.139, 1.494, 8.724], [1.957, 5.028, 11.002], [1.559, 10.446, 6.654], [4.166, 0.331, 12.858], [0.732, 6.16, 6.386], [6.57, 6.749, 6.105], [5.274, 8.008, 9.253], [3.713, 6.039, 6.277], [9.44, 8.628, 7.94], [3.912, 6.239, 7.881], [4.843, 2.945, 10.863], [4.698, 9.503, 9.321], [4.556, 6.814, 12.66], [8.556, 4.02, 8.702], [9.779, 0.637, 7.89], [6.076, 1.185, 14.165], [2.301, 6.59, 11.289], [2.232, 6.563, 5.884], [10.482, 1.875, 10.506], [5.401, 5.306, 9.804], [0.941, 0.209, 13.767], [8.329, 3.381, 10.134], [10.102, 9.812, 13.796], [7.074, 5.351, 5.454], [8.817, 5.601, 9.025], [9.326, 3.231, 12.562], [9.993, 3.36, 6.217], [0.475, 4.955, 10.351], [2.19, 0.82, 11.361], [3.708, 4.437, 5.929], [0.659, 9.987, 9.709], [3.584, 1.677, 6.537], [2.277, 4.178, 12.342], [7.146, 3.866, 6.123], [2.88, 4.42, 9.857], [3.789, 9.477, 10.635], [8.494, 9.905, 9.995], [3.076, 10.059, 11.932], [5.812, 2.971, 5.892], [0.398, 8.042, 17.575], [1.117, 6.756, 22.291], [8.121, 6.756, 22.284], [4.62, 0.137, 20.813], [6.37, 2.801, 21.914], [8.12, 0.139, 20.815], [6.37, 4.272, 20.521], [9.872, 6.8, 20.328], [9.869, 2.801, 21.92], [10.117, 5.903, 16.019], [4.443, 1.78, 15.548], [6.355, 1.822, 16.817], [2.617, 4.36, 14.338], [6.371, 6.8, 20.328], [9.871, 4.272, 20.53], [6.447, 4.695, 15.271], [0.723, 3.672, 14.666], [10.022, 6.174, 12.889], [9.455, 4.631, 14.035], [8.12, 5.387, 20.811], [8.116, 3.949, 22.341], [2.929, 2.322, 14.258], [1.12, 5.389, 20.816], [4.723, 8.34, 15.901], [7.54, 5.526, 13.807], [4.866, 10.353, 16.164], [9.312, 9.353, 17.044], [2.83, 4.549, 18.003], [2.567, 0.936, 16.289], [6.487, 4.808, 17.192], [2.867, 1.552, 20.331], [2.869, 9.525, 20.53], [9.873, 6.344, 17.967], [1.151, 5.525, 18.683], [2.53, 5.157, 16.231], [1.118, 0.139, 20.817], [6.372, 1.549, 20.331], [6.322, 10.503, 17.686], [2.866, 6.803, 20.333], [7.804, 1.438, 11.3], [4.62, 5.388, 20.812], [9.905, 1.104, 16.448], [4.622, 6.754, 22.286], [5.775, 6.671, 15.395], [9.869, 9.523, 20.525], [4.621, 3.946, 22.339], [4.521, 5.524, 18.682], [6.371, 9.521, 20.524], [6.494, 6.521, 18.178], [6.52, 9.933, 11.993], [5.673, 8.355, 17.675], [1.119, 1.506, 22.292], [7.613, 9.966, 16.188], [10.214, 1.732, 18.299], [2.87, 2.801, 21.917], [8.374, 0.21, 18.573], [8.118, 9.198, 22.341], [1.117, 9.199, 22.342], [1.0, 0.294, 18.654], [4.525, 0.275, 18.731], [2.847, 1.252, 18.193], [2.869, 8.051, 21.918], [4.62, 9.196, 22.34], [1.12, 3.949, 22.344], [8.279, 7.728, 17.664], [8.12, 1.506, 22.29], [4.736, 3.819, 14.849], [4.619, 1.504, 22.286], [2.87, 4.274, 20.528], [9.869, 1.552, 20.334], [6.37, 8.05, 21.914], [9.869, 8.05, 21.914], [7.905, 1.358, 15.233], [1.159, 7.295, 15.588], [2.868, 7.992, 16.39], [6.427, 7.168, 13.224], [8.216, 5.469, 18.775], [10.089, 8.799, 12.552], [1.143, 1.644, 15.006], [2.255, 7.838, 18.361], [1.346, 2.857, 18.171], [3.44, 2.412, 12.086], [2.285, 6.478, 13.964], [10.197, 8.883, 15.199], [6.599, 3.068, 11.148], [5.892, 3.254, 18.072], [8.853, 0.32, 13.87], [3.949, 2.833, 17.5]]}, "run_times": ["melt and quench of 2 cells with the learned potential PET-MAD, 64 runs (160 atoms): 2,253 to 5,041 s each on 4 vCPUs (AMD EPYC, Intel Xeon).", "r²SCAN relaxation, 128 runs (160 atoms): 98 to 742 s each on 16 vCPUs (AMD EPYC, Intel Xeon).", "HSE06 single point, 4 runs (160 atoms): 437 to 565 s each on 16 vCPUs (AMD EPYC)."]}